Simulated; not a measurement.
{"formula": "Zn8As5P", "space_group": "F-43m", "property": "band gap", "method": {"name": "HSE06, without phonons or spin–orbit coupling", "program": "dft", "known_error": "In our tests HSE06 closed several narrow gaps, of up to 0.3 eV, and an optical one of 0.75 eV. A zero can also be false where the real crystal has a lower symmetry."}, "structure": {"cell": {"a": 10.421}, "sites": [["Zn", "16e", 0.3785, 0.3785, 0.3785], ["Zn", "16e", 0.867, 0.867, 0.867], ["As", "4a", 0, 0, 0], ["As", "16e", 0.6235, 0.6235, 0.6235], ["P", "4c", 0.25, 0.25, 0.25]], "relaxed_in": "r²SCAN", "starting_structure": "a calculated one from the Alexandria database"}, "values": {"band_gap_eV": 0.0}, "ground_state": {"method": "r²SCAN", "program": "dft", "energy_above_hull_meV_per_atom": 91, "band_gap_eV": 0.0, "magnetic_order": "none"}, "run_times": {"this_property": ["HSE06 single point with band energies (14 atoms, 4×4×4 k-mesh, bands at 2 k-points): 35 s on 16 vCPUs (AMD EPYC)."]}}